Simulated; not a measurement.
{"formula": "Sc3RuB7", "space_group": "Cmcm", "property": "relaxed structure and formation energy", "method": {"name": "r²SCAN", "program": "dft", "known_error": "On alloys and other crystals with few anions or none in our tests, it missed measured formation enthalpies by 0.05 eV per atom and volumes by 1.5% on average. Its competing phases and elements may have used any of our builds. Put on one zero, their energies agreed within 0.13 meV per atom in nine of ten, but about one magnetic run in fifty ended in another state."}, "notes": ["A learned potential took the relaxation's first steps, and DFT finished it. No distortion of lower symmetry was looked for, except any that an order of spins or orbitals brings, so the crystal may be unstable against one.", "The hull is built from a list of measured and predicted phases of these elements, in the same method. Most of those were relaxed by a learned potential and then loosely by DFT, which in a few left the potential's cell as it was.", "In our tests the cohesive energies of 22 transition metals missed by 0.4 eV per atom on average, and a compound carries its elements' errors in proportion.", "The states at the Fermi level are averaged over about 0.1 eV.", "A label such as Sc1 counts that element's sites, in the structure's order.", "The formation energy is relative to hcp Sc (ferromagnetic in r²SCAN, unlike the real metal; the moments lower that metal by about 40 meV per Sc atom), hcp Ru and α-rhombohedral B.", "Our list of phases has no other structure of this formula, so none was compared."], "values": {"formation_energy_eV_per_atom": -0.831, "energy_above_hull_meV_per_atom": 23, "cohesive_energy_eV_per_atom": 6.44, "band_gap_eV": 0.0, "states_at_fermi_level_per_eV_per_atom": 0.28, "unenhanced_sommerfeld_coefficient_mJ_per_K2_per_mol_of_atoms": 0.66, "density_g_per_cm3": 4.63, "volume_Å3_per_atom": 10.17, "magnetic_order": "none", "dimensions_of_bonding": 3, "is_polar": false, "nearest_neighbours_Å": {"B–B": 1.76, "Ru–B": 2.24, "Sc–B": 2.47}, "neighbours": {"Sc1": "11 B (10 at 2.54 to 2.58 and 1 at 2.96 Å), 1 Ru at 2.90 Å and 8 Sc (4 at 3.25, 2 at 3.35 and 2 at 3.46 Å)", "Sc2": "11 B at 2.47 to 2.59 Å, 2 Ru at 2.88 and 2.92 Å and 7 Sc at 3.25 to 3.46 Å", "Ru": "10 B (4 at 2.24, 4 at 2.26 and 2 at 2.29 Å) and 5 Sc (2 at 2.88, 1 at 2.90 and 2 at 2.92 Å)", "B1": "2 B at 1.76 Å (106° apart), 2 Ru at 2.29 Å and 5 Sc (4 at 2.53 and 1 at 2.96 Å)", "B2": "3 B (1 at 1.76 and 2 at 1.89 Å) and 6 Sc at 2.47 to 2.59 Å", "B3 and B4": "3 B at 1.76 to 1.80 Å, 2 Ru at 2.24 to 2.26 Å and 4 Sc at 2.51 to 2.54 Å"}, "shortest_distances_of_other_pairs_Å": {"Ru–Ru": 3.35}, "lowest_mixture_of_other_formulas": [{"formula": "ScB2", "space_group": "P6/mmm", "share_of_atoms": 0.491, "formation_energy_eV_per_atom": -0.903, "structure_is_from": "the Materials Project"}, {"formula": "Sc2RuB6", "space_group": "Pbam", "share_of_atoms": 0.409, "formation_energy_eV_per_atom": -0.837, "structure_is_from": "OQMD"}, {"formula": "Sc2Ru5B4", "space_group": "Pbam", "share_of_atoms": 0.1, "formation_energy_eV_per_atom": -0.683, "structure_is_from": "the Materials Project"}], "energy_above_that_mixture_meV_per_atom": 23}, "structure": {"cell": {"a": 3.35, "b": 14.869, "c": 8.981}, "sites": [["Sc", "4c", 0, 0.2466, 0.25], ["Sc", "8f", 0, 0.1067, 0.5573], ["Ru", "4c", 0, 0.0513, 0.25], ["B", "4c", 0, 0.4459, 0.25], ["B", "8f", 0, 0.2719, 0.5334], ["B", "8f", 0, 0.3668, 0.6502], ["B", "8f", 0, 0.483, 0.5938]], "relaxed_in": "r²SCAN", "before_relaxation": {"source": "a calculated one from the Open Quantum Materials Database", "space_group": "Cmcm", "cell": {"a": 3.353, "b": 14.863, "c": 8.987}, "sites": [["Sc", "4c", 0, 0.247, 0.25], ["Sc", "8f", 0, 0.1067, 0.5573], ["Ru", "4c", 0, 0.0513, 0.25], ["B", "4c", 0, 0.4455, 0.25], ["B", "8f", 0, 0.2719, 0.5327], ["B", "8f", 0, 0.3664, 0.65], ["B", "8f", 0, 0.483, 0.5936]]}}, "notes_on_the_results": {"notes": ["The relaxed crystal is itself among the listed phases, one from OQMD.", "No lower state came from starting with parallel spins."]}, "run_times": {"relaxation_and_ground_state": ["The learned potential PET-MAD, first guess at the structure, which DFT may not use (22 atoms): 17 s on 4 vCPUs (AMD EPYC).", "r²SCAN single point, 2 runs (22 atoms): 14 s (192 k-points, light settings) and 20 s (40 k-points, spin-polarised) on 4 vCPUs (AMD EPYC).", "r²SCAN single point, 3 runs (22 atoms): from 11 s to 13 s (both of those: 192 k-points, spin-polarised, light settings) on 16 vCPUs (AMD EPYC), summing to 36 s.", "r²SCAN relaxation (22 atoms, 192 k-points, 6 steps): 13 s on 16 vCPUs (AMD EPYC).", "r²SCAN single point with band energies (22 atoms, 240 k-points, bands at 208 k-points): 17 s on 16 vCPUs (AMD EPYC).", "Together these used 21 vCPU-minutes."]}}